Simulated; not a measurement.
{"material": "amorphous SiO₂/largely crystalline HfO₂ with an oxide layer of 75% P and 25% La", "family": "dipole layers between amorphous silica and largely crystalline hafnia", "design": {"dopant": "La", "codopant": "P", "share": 75}, "added_cations_1e14_per_cm2": {"La": 1.81, "P": 5.44}, "method": "Learned potentials made this structure. NEP89 quenched the two films, and PET-MAD relaxed them, and then, with every mass set to 25 u, melted the middle of the stack at 5000 K, held it at 3200 K for 4.5 ps, cooled it to 1400 K in 9 ps and then to 100 K, and relaxed it. r²SCAN at 500 eV (PAW, Γ point, dipole correction) then relaxed it for up to 12 steps, towards 0.12 eV/Å. Atoms tagged 0 stayed where the potentials put them, and those tagged 2 moved as one body. The undoped stacks' and crystalline oxides' values were calculated beforehand in the DFT code, with the same PAW files. A threshold shift is the vacuum step of a blank, which is the same stack with a layer of HfO₂, less this stack's. In trials with P alone, no chain of bonds joined the silica to the hafnia in 3 of 16 cells. The shift of such a cell is that of two separate faces with the oxide between them, and not of a bonded gate stack.", "check_against_measurements": "This method missed its check: for six elements, differences between mean shifts were 0.32 V off, where 0.25 was allowed and predicting no change gives 0.44. That supports a large change's direction, and not its size. The other quantities are unchecked. No measured shift was compared for P.", "limits": "There is no silicon channel, gate metal or fixed charge, and the layer was put at the interface by hand. The potentials have no explicit long-range electrostatics. PET-MAD's energies favour large dipoles more than r²SCAN's do, so it probably exaggerates differences between layers. The slab's free faces can set its gap. The melt's height is fixed by an assumed volume for each oxide, which the added thickness mostly repeats.", "note": "This is one small glass. Its step scatters from glass to glass by 0.6 to 1.2 V, depending on the layer, so only the mean of many is a prediction. A state's shares are as the DFT code divides it among the atoms, and another division would give other shares.", "zero_of_the_shifts": "The blank only adds HfO₂ to HfO₂, which should shift nothing, yet its vacuum step lies 0.26 ± 0.05 V from that of the stack with no layer, for an unknown cause. So the zero of these shifts is unsure by about that much, and those from the blank were mostly more negative than the measured ones.", "threshold_shift_of_all_cells_V": {"mean": -0.51, "standard_error": 0.103, "cells": 127, "mean_from_the_stack_with_no_layer": -0.246}, "r2SCAN": {"vacuum_step_hafnia_less_silica_eV": -0.857, "slab_gap_eV": 4.123, "highest_filled_state_shares": {"O": 0.96, "Si": 0.0, "Hf": 0.04, "P": 0.0, "La": 0.0}, "lowest_empty_state_shares": {"O": 0.45, "Si": 0.0, "Hf": 0.53, "P": 0.0, "La": 0.01}, "threshold_shift_V": -0.15, "largest_force_left_eV_per_angstrom": 0.962, "dopants": {"La": {"effective_coordination_number": 4.46, "oxygen_bond_angstrom": 2.402, "share_of_its_oxygens_on_Si": 0.11, "share_of_its_oxygens_on_Hf": 0.44}, "P": {"effective_coordination_number": 3.88, "oxygen_bond_angstrom": 1.542, "share_of_its_oxygens_on_Si": 0.05, "share_of_its_oxygens_on_Hf": 0.64}}, "Si_O_Si_bridges": 47, "oxygens_on_one_Si": 2, "O_O_bonds": 0}, "structure_from_the_learned_potentials": {"cell_angstrom": [10.5, 10.5, 30.0], "elements": "O Si O Si O O O O O O Si O Si O O O O Si O Si O O O Si O O Si O O O O Si Si Si O O Si O Si O O O O O O O Si Si Si O Si O Si Si O Si O O O O Si O Si Si O O O O O O Si O O Hf O O Hf Hf Hf Hf O Hf O O Hf O Hf Hf Hf Hf O Hf O O O Hf O O Hf Hf O O O O O O O O O O O Hf Hf O O O O O Hf O Hf Hf O Hf Hf O O O Hf O O O O O O O Hf O O O O O O O P O O O O La O P O O O O P O P P O O O La O O O O P O", "tags": "01110011101001001010010001100110000011100011000111010000011110111111101121121222211212222111122112211222212212121121222121121112222112111112121111111111111111111111111111", "positions_angstrom": [[3.092, 1.121, 7.567], [0.252, 8.646, 11.669], [5.246, 5.946, 9.907], [5.792, 9.188, 10.827], [2.183, 6.984, 5.776], [3.866, 6.94, 7.817], [2.026, 2.195, 9.608], [10.297, 7.761, 10.33], [4.579, 1.993, 10.686], [9.058, 6.115, 8.485], [2.711, 9.82, 10.792], [5.565, 9.463, 7.409], [1.804, 0.98, 8.533], [0.044, 5.07, 10.183], [3.583, 2.873, 5.753], [0.832, 9.074, 6.414], [9.16, 1.717, 10.379], [8.568, 6.41, 6.975], [1.941, 10.104, 9.384], [7.041, 9.083, 7.97], [3.903, 4.361, 8.05], [4.245, 2.685, 17.4], [1.005, 6.893, 8.088], [4.42, 4.039, 6.536], [9.868, 6.897, 6.085], [5.873, 7.824, 11.709], [6.064, 1.591, 11.114], [9.535, 0.22, 5.406], [8.294, 2.97, 8.036], [2.648, 0.722, 11.662], [4.223, 9.356, 10.439], [8.001, 0.454, 5.939], [0.483, 0.132, 6.141], [3.167, 1.306, 5.962], [6.786, 10.088, 5.201], [8.024, 4.979, 6.352], [2.737, 5.14, 11.608], [6.562, 5.352, 12.179], [7.546, 4.135, 11.819], [7.524, 7.674, 7.217], [7.779, 2.079, 5.76], [0.487, 0.898, 7.588], [6.83, 8.986, 9.574], [9.059, 4.484, 12.434], [7.997, 10.326, 7.468], [5.934, 3.531, 6.743], [3.774, 6.914, 6.172], [8.07, 2.582, 9.544], [2.997, 2.145, 10.933], [1.902, 8.679, 11.592], [7.532, 3.424, 6.684], [3.992, 5.946, 12.276], [3.947, 5.738, 8.923], [5.308, 9.598, 5.812], [4.627, 8.132, 5.46], [0.841, 7.464, 6.564], [4.285, 0.281, 5.394], [6.761, 1.667, 9.654], [6.204, 0.053, 11.635], [10.386, 10.305, 11.588], [9.979, 1.368, 11.733], [4.343, 5.45, 5.708], [10.416, 6.483, 9.308], [5.413, 6.286, 11.508], [7.832, 4.032, 10.239], [1.264, 5.251, 12.361], [2.977, 3.546, 11.712], [2.731, 5.638, 10.038], [9.216, 1.48, 13.218], [1.712, 0.873, 5.33], [0.034, 4.376, 11.664], [6.798, 2.682, 12.14], [3.802, 3.081, 22.792], [8.164, 10.138, 19.912], [4.044, 1.639, 15.146], [9.002, 8.327, 24.747], [0.176, 2.51, 17.375], [10.299, 3.076, 24.375], [2.388, 8.329, 23.274], [5.051, 3.077, 24.376], [6.522, 10.077, 22.984], [4.489, 9.499, 18.335], [0.495, 0.515, 17.247], [9.051, 6.576, 22.789], [8.638, 2.99, 20.3], [9.002, 1.329, 24.746], [10.299, 6.576, 24.374], [10.3, 10.076, 24.376], [7.636, 1.327, 23.271], [9.757, 6.039, 20.865], [8.013, 1.275, 21.174], [1.641, 3.1, 20.37], [8.036, 4.872, 21.128], [9.051, 10.075, 22.789], [3.753, 8.33, 24.75], [7.041, 9.212, 16.202], [7.937, 1.326, 18.668], [3.752, 4.833, 24.751], [2.386, 4.83, 23.275], [3.358, 6.659, 20.45], [2.261, 8.225, 21.192], [0.943, 4.827, 24.797], [3.752, 1.33, 24.749], [9.002, 4.828, 24.747], [1.274, 6.579, 22.986], [7.79, 7.773, 15.232], [9.053, 3.077, 22.788], [6.196, 8.326, 24.795], [6.73, 3.568, 16.987], [6.524, 3.076, 22.986], [1.95, 2.587, 16.31], [5.05, 10.076, 24.376], [6.036, 1.952, 18.355], [5.318, 0.439, 19.392], [6.195, 1.326, 24.797], [2.634, 9.724, 18.985], [1.273, 3.077, 22.987], [1.274, 10.079, 22.987], [7.637, 4.827, 23.271], [6.466, 3.142, 19.951], [2.386, 1.328, 23.275], [6.808, 7.21, 19.666], [7.439, 8.479, 21.079], [7.636, 8.327, 23.272], [1.447, 9.946, 20.465], [2.657, 4.813, 21.183], [5.181, 5.635, 20.492], [3.802, 10.078, 22.791], [5.05, 6.576, 24.375], [6.523, 6.576, 22.984], [3.802, 6.58, 22.791], [4.729, 7.88, 19.567], [7.027, 8.919, 18.518], [0.944, 8.327, 24.799], [3.627, 2.896, 19.856], [1.928, 1.276, 21.169], [4.865, 3.739, 20.994], [5.315, 8.07, 16.824], [10.418, 4.174, 20.771], [0.944, 1.326, 24.799], [8.792, 6.848, 19.469], [6.195, 4.826, 24.797], [3.452, 10.094, 16.505], [0.632, 8.609, 16.249], [3.457, 2.829, 16.115], [9.476, 2.24, 15.658], [8.96, 9.627, 16.982], [3.738, 4.16, 15.448], [8.537, 5.148, 16.128], [9.847, 6.914, 14.999], [0.95, 5.966, 16.915], [9.08, 1.084, 14.716], [10.206, 10.481, 14.936], [5.681, 0.457, 16.817], [10.066, 9.713, 19.964], [6.941, 5.727, 18.029], [4.558, 0.219, 15.686], [0.396, 2.756, 11.801], [10.37, 9.872, 16.447], [1.563, 5.631, 18.226], [1.399, 4.076, 18.444], [0.052, 2.129, 19.345], [7.753, 0.458, 15.001], [4.932, 5.894, 16.657], [8.886, 3.917, 18.276], [3.114, 5.944, 18.333], [1.103, 6.353, 19.537], [5.306, 9.893, 14.691], [7.824, 4.597, 17.33], [10.215, 7.966, 12.997]]}, "structure_after_r2SCAN": {"cell_angstrom": [10.5, 10.5, 30.0], "elements": "O Si O Si O O O O O O Si O Si O O O O Si O Si O O O Si O O Si O O O O Si Si Si O O Si O Si O O O O O O O Si Si Si O Si O Si Si O Si O O O O Si O Si Si O O O O O O Si O O Hf O O Hf Hf Hf Hf O Hf O O Hf O Hf Hf Hf Hf O Hf O O O Hf O O Hf Hf O O O O O O O O O O O Hf Hf O O O O O Hf O Hf Hf O Hf Hf O O O Hf O O O O O O O Hf O O O O O O O P O O O O La O P O O O O P O P P O O O La O O O O P O", "tags": "01110011101001001010010001100110000011100011000111010000011110111111101121121222211212222111122112211222212212121121222121121112222112111112121111111111111111111111111111", "positions_angstrom": [[3.092, 1.121, 7.567], [0.227, 8.665, 11.546], [5.285, 5.916, 9.863], [5.78, 9.198, 10.814], [2.183, 6.984, 5.776], [3.866, 6.94, 7.817], [2.026, 2.2, 9.596], [10.278, 7.852, 10.179], [4.62, 1.967, 10.579], [9.058, 6.115, 8.485], [2.719, 9.79, 10.776], [5.565, 9.463, 7.409], [1.804, 0.98, 8.533], [0.06, 5.138, 10.209], [3.583, 2.873, 5.753], [0.832, 9.074, 6.414], [9.449, 1.663, 10.003], [8.568, 6.41, 6.975], [1.962, 10.094, 9.358], [7.041, 9.083, 7.97], [3.903, 4.361, 8.05], [3.794, 2.455, 16.645], [1.005, 6.893, 8.088], [4.42, 4.039, 6.536], [9.868, 6.897, 6.085], [5.894, 7.815, 11.679], [6.076, 1.596, 11.118], [9.535, 0.22, 5.406], [8.294, 2.97, 8.036], [2.677, 0.711, 11.606], [4.218, 9.306, 10.405], [8.001, 0.454, 5.939], [0.483, 0.132, 6.141], [3.167, 1.306, 5.962], [6.786, 10.088, 5.201], [8.024, 4.979, 6.352], [2.77, 5.106, 11.615], [6.61, 5.371, 12.141], [7.589, 4.111, 11.868], [7.524, 7.674, 7.217], [7.779, 2.079, 5.76], [0.487, 0.898, 7.588], [6.829, 8.977, 9.568], [9.088, 4.553, 12.487], [7.997, 10.326, 7.468], [5.934, 3.531, 6.743], [3.774, 6.914, 6.172], [8.193, 2.525, 9.521], [3.05, 2.121, 10.881], [1.879, 8.648, 11.553], [7.532, 3.424, 6.684], [4.066, 5.922, 12.274], [3.947, 5.738, 8.923], [5.308, 9.598, 5.812], [4.627, 8.132, 5.46], [0.841, 7.464, 6.564], [4.285, 0.281, 5.394], [6.902, 1.627, 9.737], [6.21, 0.053, 11.602], [10.474, 10.322, 11.452], [10.032, 1.364, 11.472], [4.343, 5.45, 5.708], [10.412, 6.506, 9.287], [5.468, 6.287, 11.436], [8.015, 3.917, 10.331], [1.313, 5.229, 12.357], [3.029, 3.52, 11.667], [2.768, 5.653, 10.063], [8.883, 1.424, 12.646], [1.712, 0.873, 5.33], [0.044, 4.407, 11.672], [6.675, 2.758, 12.155], [3.418, 3.04, 21.906], [7.72, 10.019, 19.155], [3.635, 1.676, 14.316], [8.619, 8.286, 23.861], [-0.191, 2.478, 16.643], [9.916, 3.035, 23.489], [2.004, 8.288, 22.388], [4.668, 3.036, 23.491], [6.139, 10.036, 22.099], [3.905, 9.456, 17.474], [0.008, 0.459, 16.63], [8.668, 6.535, 21.903], [8.257, 3.016, 19.521], [8.618, 1.288, 23.861], [9.916, 6.535, 23.489], [9.917, 10.035, 23.49], [7.253, 1.286, 22.385], [9.332, 6.081, 19.94], [7.62, 1.253, 20.286], [1.233, 3.098, 19.593], [7.58, 4.867, 20.254], [8.668, 10.034, 21.904], [3.37, 8.289, 23.864], [6.688, 9.166, 15.656], [7.437, 0.924, 17.671], [3.369, 4.792, 23.865], [2.003, 4.789, 22.389], [2.957, 6.643, 19.529], [1.832, 8.18, 20.321], [0.56, 4.786, 23.911], [3.369, 1.289, 23.864], [8.619, 4.787, 23.862], [0.891, 6.538, 22.1], [7.028, 7.568, 14.639], [8.669, 3.036, 21.903], [5.812, 8.285, 23.909], [6.358, 3.276, 16.122], [6.141, 3.035, 22.1], [1.542, 2.603, 15.5], [4.667, 10.035, 23.49], [5.614, 1.786, 17.493], [4.815, 0.312, 18.538], [5.812, 1.285, 23.912], [2.081, 9.648, 18.143], [0.89, 3.036, 22.102], [0.89, 10.038, 22.101], [7.254, 4.786, 22.386], [6.076, 3.023, 19.054], [2.003, 1.287, 22.389], [6.337, 7.024, 18.796], [7.049, 8.284, 20.218], [7.253, 8.286, 22.386], [0.97, 9.899, 19.659], [2.265, 4.799, 20.317], [4.789, 5.592, 19.591], [3.418, 10.037, 21.905], [4.667, 6.535, 23.489], [6.139, 6.535, 22.098], [3.419, 6.539, 21.905], [4.323, 7.893, 18.752], [6.715, 8.775, 17.69], [0.561, 8.286, 23.913], [3.198, 2.842, 19.047], [1.503, 1.236, 20.309], [4.489, 3.687, 20.096], [4.828, 8.125, 16.056], [10.001, 4.225, 19.962], [0.561, 1.285, 23.913], [8.329, 6.684, 18.471], [5.812, 4.785, 23.911], [2.93, 10.174, 15.672], [0.674, 8.645, 15.54], [3.078, 2.81, 15.362], [9.05, 2.191, 15.028], [8.798, 9.124, 16.031], [3.452, 4.168, 14.813], [7.97, 5.006, 15.274], [9.399, 6.958, 14.666], [0.4, 5.851, 16.15], [8.759, 0.989, 14.127], [9.964, 10.481, 14.293], [5.246, 0.318, 15.885], [9.611, 9.542, 19.147], [6.4, 5.508, 17.15], [4.045, 0.19, 14.791], [0.347, 2.777, 11.752], [10.196, 9.751, 15.738], [1.146, 5.595, 17.419], [1.003, 4.038, 17.675], [-0.419, 2.126, 18.607], [7.466, 0.292, 14.393], [4.985, 6.163, 15.139], [8.432, 3.804, 17.444], [2.642, 5.979, 17.494], [0.62, 6.331, 18.699], [4.614, 9.868, 13.702], [7.315, 4.399, 16.493], [10.01, 7.956, 12.762]]}, "run_times": ["melt and quench of 2 cells with the learned potential PET-MAD, 64 runs (170 atoms): 2,454 to 5,757 s each on 4 vCPUs (AMD EPYC, Intel Xeon).", "r²SCAN relaxation, 128 runs (170 atoms): 108 to 1,222 s each on 16 vCPUs (AMD EPYC, Intel Xeon).", "HSE06 single point, 4 runs (170 atoms): 408 to 921 s each on 16 vCPUs (AMD EPYC, Intel Xeon)."]}